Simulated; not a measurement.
{"step": "CH3CH(CH3)NC(CH3)N* → CH3CH(CH3)NCCH3* + N*", "face": "θ-CuAl₂(001)", "about": "Part of a network of reactions for the thermal atomic layer deposition of CuAl2 on itself. The slab was cut from the crystal at rev-vdW-DF2's lattice (a = 6.044, c = 4.870 Å), and is 7.1 Å thick, with its lowest 55% of atoms held and Al outermost. In rev-vdW-DF2 it had the lowest surface energy of 29 endings of 9 low-index faces that aren't polar, each in its smallest cell, at chemical potentials midway between those of the film's equilibria with its two neighbouring solids. In rev-vdW-DF2's tests of this slab with Cl, CO and an adatom, a finer k-mesh than the energies' moved an energy of adsorption by up to 0.07 eV (5.8%), a wider cell (where the site was the same) by 0.02 eV (1.8%), and more held layers by 0.10 eV (8.0%), where the percentages are of those energies' mean size. The film is taken to be this form of the crystal, though it may grow in another, or be amorphous.", "method": "Plane-wave PAW DFT in our DFT code. rev-vdW-DF2 made the structures and vibrations, from starts that learned potentials proposed, and r²SCAN+rVV10, optB88-vdW and RPBE are single points on those structures. optB88-vdW is close kin to rev-vdW-DF2, so their agreement shows little, and RPBE has no dispersion, so it binds large fragments too weakly. A star marks what is adsorbed. Each fragment is alone in its cell on a clean face, where a film that grows is crowded and rough. Energies are electronic, with no zero-point energy unless they say so. The slab is Al64Cu24, with its lowest 48 atoms held, in a cell of 1.46 nm² by 25 Å, with a dipole correction. Its k-mesh is 3×3 for structures and 3×3 for energies, which are extrapolated from a Gaussian smearing of 0.2 eV. Each energy had a search for lower electronic states. rev-vdW-DF2's also tested for a magnet, and the other methods have spin only where it found one. Wavenumbers are with the slab held still, so by the reduced mass the stretch of a bond to one of its atoms is too low, by up to about half where that atom is much the lighter. Reactants and products are each at their lowest found, and apart, from runs that aren't among those timed here. Atoms count as bonded within 1.22 times the sum of their covalent radii plus 0.1 Å, and hollows of different stacking aren't told apart.", "search": "The learned potential PET-MAD began 18 scans and 40 guesses with the bonds half made, and refined the lowest, which it also tried at 24 other places. Another learned potential climbed from 32 copies of the lowest tops. DFT tried 3 of the lowest paths, and a lower one may exist. Moves between sites and conformers are taken to be faster than the step. One calculator jumped between all these structures, which is the likely cause of any warning on its trajectory's energy.", "known_errors": ["Against 15 barriers of small molecules on Ru, Rh, Ir and NiAl, derived from measurements (three are those of functionals that match molecular beams, one of them RPBE), the mean absolute error was 0.41 eV (46% of the mean size) in rev-vdW-DF2, 0.50 (55%) in r²SCAN+rVV10, 0.35 (39%) in optB88-vdW and 0.16 (18%) in RPBE. On average rev-vdW-DF2 put the 7 from the gas 0.56 eV (77%) too low, the 5 splittings on the surface 0.29 eV (31%) too low and the 3 recombinations 0.28 eV (22%) too high. In rev-vdW-DF2, 29 differences between them of over 0.2 eV (0.87 on average) were 58% off, and 86% had the right sign. So rev-vdW-DF2 missed our pass mark (0.2 eV and 25%, with differences under 50% off and 85% right in sign). RPBE met it. Trends between faces are barely tested. No measured case had a halogen, a precursor or a large ligand, or was on Mo or a silicide.", "A random 162 steps were searched again on PET-MAD alone, about three times as hard and from another seed. In rev-vdW-DF2 its top was over 0.1 eV lower (about 14% of a typical barrier) in 24, and that much higher in 11. Only 10 of the lower ones were converged saddles that lead to the products, and those were at most 0.5 eV lower.", "As a test of the program alone, VASP made r²SCAN+rVV10 single points on the same structures for 1099 steps of smaller fragments without spin. Its barriers differed from our DFT code's by a mean 0.004 eV (0.6% of their mean size), and by at most 0.03."], "outcome": "The top is a saddle that was converged on DFT's forces, with a negative curvature along its mode. DFT relaxations from its two sides gave the structures before and after it. Those could stop at 0.05 eV/Å, so either may be a shelf and no true minimum.", "top_above_the_reactants_eV": {"rev-vdW-DF2": 0.94, "r²SCAN+rVV10": 1.15, "optB88-vdW": 0.84, "RPBE": 1.09, "range": "0.31 eV, 31% of their mean size (0.31 eV without RPBE)"}, "reaction_energy_eV": {"rev-vdW-DF2": 0.09, "r²SCAN+rVV10": 0.21, "optB88-vdW": -0.04, "RPBE": 0.2, "range": "0.25 eV, 185% of their mean size (0.25 eV without RPBE)", "signs": "differ"}, "rates": {"about": "By transition-state theory, at kT/h over the highest in free energy of the top and the two sides, with no tunnelling, diffusion or count of equivalent paths. Where two fragments meet, a constant is per site, and is to be multiplied by both coverages. The adsorbate's atoms vibrate harmonically on a rigid slab, with imaginary modes and those under 50 cm⁻¹ raised to that, which understates the entropy of what is loosely bound.", "°C": [200, 300, 400], "forward": {"rev-vdW-DF2_zero_point_change_to_the_top_eV": -0.08, "rev-vdW-DF2_prefactor_over_the_top_at_300_°C_per_s": "9.6e+11", "log10_rate_constant_per_s": {"rev-vdW-DF2": [2.7, 4.4, 5.5], "r²SCAN+rVV10": [0.5, 2.5, 4.0], "optB88-vdW": [3.8, 5.3, 6.3], "RPBE": [1.2, 3.1, 4.5], "range": [3.3, 2.8, 2.3], "range_without_RPBE": [3.3, 2.8, 2.3]}}, "backward": {"rev-vdW-DF2_zero_point_change_to_the_top_eV": 0.0, "rev-vdW-DF2_prefactor_over_the_top_at_300_°C_per_s": "4.6e+12", "log10_rate_constant_per_s": {"rev-vdW-DF2": [3.5, 5.1, 6.2], "r²SCAN+rVV10": [2.5, 4.3, 5.6], "optB88-vdW": [3.2, 4.9, 6.1], "RPBE": [3.2, 4.8, 6.0], "range": [1.0, 0.8, 0.6], "range_without_RPBE": [1.0, 0.8, 0.6]}}}, "in_rev-vdW-DF2": {"apart": {"CH3CH(CH3)NC(CH3)N*": "N to 2 Al; N to 1 Al", "CH3CH(CH3)NCCH3*": "C to 2 Al; N to 1 Al", "N*": "N to 3 Al"}, "along_the_path": {"before": {"eV_against_the_top_on_the_structures_mesh": -0.21, "parting_C5–N6_Å": 1.47, "bonded": "C to 1 Al; N to 3 Al; N to 1 Al"}, "top": {"eV_against_the_top_on_the_structures_mesh": 0.0, "parting_C5–N6_Å": 1.87, "bonded": "C to 1 Al; N to 3 Al; N to 1 Al"}, "after": {"eV_against_the_top_on_the_structures_mesh": -0.42, "parting_C5–N6_Å": 2.78, "bonded": "C to 1 Al; N to 3 Al; N to 1 Al"}}, "at_the_top": {"bonds_to_the_slab_Å": {"C5–Al(s)": [1.99], "N6–Al(s)": [1.84, 1.9, 2.0], "N7–Al(s)": [1.91]}, "own_bonds_Å": {"C1–C5": 1.51, "C5–N6": 1.87, "C5–N7": 1.38, "N7–C8": 1.48, "C8–C10": 1.53, "C8–C14": 1.52}, "bader_charge_e": -3.01, "bader_charges_e": {"C1": 0.04, "C5": 0.03, "N6": -1.99, "N7": -1.38, "C8": 0.35, "C10": 0.01, "C14": 0.01}, "work_function_eV": {"clean": 4.06, "with_it": 3.8}, "largest_move_of_a_slab_atom_Å": 0.61, "wavenumbers_cm-1": "263i 56 81 118 155 160 231 241 250 267 275 313 364 392 429 456 533 611 664 827 886 900 926 957 990 1077 1108 1133 1161 1236 1300 1322 1337 1346 1361 1416 1426 1427 1436 1439 1450 2910 2914 2917 2926 2972 2982 2989 3002 3009 3011", "structure_Å": "C1 0.00 0.00 3.24; H2 0.33 1.01 2.97; H3 0.74 -0.42 3.93; H4 -0.96 0.09 3.77; C5 -0.20 -0.83 2.00; N6 1.42 -0.72 1.08; N7 -0.63 -2.14 2.09; C8 -0.38 -2.87 3.36; H9 -0.61 -2.19 4.19; C10 1.08 -3.32 3.48; H11 1.26 -3.78 4.47; H12 1.31 -4.07 2.71; H13 1.77 -2.47 3.36; C14 -1.33 -4.06 3.49; H15 -2.38 -3.76 3.39; H16 -1.12 -4.83 2.72; H17 -1.20 -4.54 4.47; Al(s) -0.22 -0.02 0.18; Al(s) 1.96 -2.21 0.13; Al(s) 2.54 0.62 0.33; Al(s) -1.19 -2.92 0.45"}}, "run_times": ["a search for a fragment's poses with the learned potential PET-MAD (105 atoms): 689 s on 16 vCPUs (AMD EPYC).", "a search for a step's saddles with the learned potential PET-MAD (105 atoms): 1,261 s on 16 vCPUs (AMD EPYC).", "rev-vdW-DF2 search for a saddle and its ends in our DFT code, with the learned potential PET-MAD choosing the steps (105 atoms): 1,733 s on 16 vCPUs (Intel Xeon).", "rev-vdW-DF2 relaxation of a slab in our DFT code (88 atoms): 45 s on 16 vCPUs (AMD EPYC).", "rev-vdW-DF2 single point on a slab in our DFT code, with a search for lower electronic states, 3 runs (88 to 105 atoms): 29 to 612 s each on 16 vCPUs (AMD EPYC, Intel Xeon).", "r²SCAN+rVV10 single point on a slab in our DFT code, with a search for lower electronic states, 2 runs (88 to 105 atoms): 112 to 159 s each on 16 vCPUs (AMD EPYC).", "optB88-vdW single point on a slab in our DFT code, with a search for lower electronic states, 2 runs (88 to 105 atoms): 32 to 66 s each on 16 vCPUs (AMD EPYC).", "RPBE single point on a slab in our DFT code, with a search for lower electronic states, 2 runs (88 to 105 atoms): 34 to 40 s each on 16 vCPUs (AMD EPYC).", "searches for saddles and their ends with a learned potential, and not DFT (105 atoms): 20 s on one shared H100.", "rev-vdW-DF2 force constants of an adsorbate by finite differences in our DFT code, 3 runs (105 atoms): 831 to 1,165 s each on 16 vCPUs (AMD EPYC, Intel Xeon)."]}